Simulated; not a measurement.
{"formula": "CaH2P2O7", "space_group": "C2/c", "property": "point defect", "of": {"defect": "Y on Ca's site"}, "method": {"name": "r²SCAN supercell at one k-point, searched from several starting structures in PBEsol, corrected for its size, and set against HSE06's band edges", "program": "VASP 6.6.1, with our DFT code for the band edges and the permittivity, and pydefect 0.10.1 for the correction"}, "notes": ["Charges from +1 to −3 were calculated, in a supercell of 96 atoms whose images lie 10.9 Å apart. There, at one mean-value k-point, away from Γ, VASP relaxed 21 defect structures with PBEsol, and then, with r²SCAN, the best at each charge that the defect held. A relaxation stops, often at its first step in the second functional, once it is predicted to gain under 4 meV more in the first or 8 meV in the second, and that gain is counted. One that runs out of steps may have up to 50 meV left. The size correction (after Kumagai and Oba) uses a static permittivity of 5.0 to 7.0 by axis.", "The remaining notes are on the crystal's structure and ground state.", "The gap in r²SCAN is typically 20 to 30% too narrow, by our tests."], "caution": "Some of these results are doubtful; see the notes after them.", "values": {"host_band_gap_eV": 7.7, "stable_charges": [1, -1], "further_charges_may_be_stable": true, "transition_levels": [{"charges": "+1/-1", "above_valence_band_eV": 5.43, "below_conduction_band_eV": 2.27}], "formation_energy_with_fermi_level_at_valence_band_top_eV": {"+1": -2.78, "-1": 8.08}, "formation_energy_with_fermi_level_in_mid_gap_eV": 1.07, "growth_for_these_energies": {"favours_the_defect": "most", "chemical_potentials_from_elements_at_0_K_eV": {"Y": -9.05, "Ca": -6.94}, "in_equilibrium_with": ["H₂ gas at 1000 K and 1 bar", "solid H₃PO₄ from the Materials Project", "solid YP₃O₉ from the Materials Project", "solid YPO₄ from the Materials Project"]}}, "structure": {"cell": {"a": 7.355, "b": 8.094, "c": 9.81, "beta": 100.97}, "sites": [["Ca", "4a", 0, 0, 0], ["H", "8f", 0.2138, 0.293, 0.1509], ["P", "8f", 0.1643, 0.3849, 0.6907], ["O", "4e", 0, 0.5252, 0.25], ["O", "8f", 0.0918, 0.24, 0.6049], ["O", "8f", 0.1949, 0.1728, 0.174], ["O", "8f", 0.2433, 0.0206, 0.8755]], "relaxed_in": "r²SCAN", "starting_structure": "a calculated one from the Materials Project"}, "ground_state": {"method": "r²SCAN", "program": "our DFT code", "energy_above_hull_meV_per_atom": 0, "magnetic_order": "none"}, "notes_on_the_results": {"notes": ["Aligned by the mean electrostatic potential, HSE06's valence-band top lies 0.83 eV below r²SCAN's, and its conduction-band bottom 0.35 eV above r²SCAN's, whose gap is 6.52 eV with the supercell's settings. Unless it is said below, a deep level stays put while those edges move, so its depth changes by that edge's shift.", "The level (+1/−1) takes more than one electron at once (negative U), and there the charge 0 lies 1.34 eV higher.", "At a charge of +1, it has 6 O at 2.20 to 2.44 Å, where Ca had 6 O at 2.24 to 2.45 Å. At a charge of −1, it has 6 O at 2.23 to 2.52 Å, where Ca had 6 O at 2.24 to 2.45 Å, and one H atom has moved 1.6 Å off its site. At a charge of −3, it has 6 O at 2.24 to 2.39 Å, where Ca had 6 O at 2.24 to 2.45 Å, and 2 H atoms have moved 1.5 Å off their sites.", "At a charge of −3 at least one starting structure didn't settle, or rearranged the whole cell, and is left out.", "At a charge of −3, but for the move of the conduction-band bottom to HSE06's, electrons are bound hardly more deeply than in the perfect crystal, if at all, and may lie on the host. So that charge isn't counted. Whether a charge more negative than −1 is stable isn't known, since that turns on an energy that this method can't give.", "These numbers aren't settled, and are only for information. With the Fermi level at the valence-band top, the formation energy came out at 15.67 eV at a charge of −2 and 20.47 eV at −3. Counted from the valence-band top, the runs put the level (−1/−3) at 6.19 eV.", "With the Fermi level at the valence-band top, the formation energy is 3.99 eV at a charge of 0. By these runs that charge is never stable.", "H₂ and O₂ are taken as no richer than at 1000 K and 1 bar, and all else is at 0 K. With the Fermi level less than 2.78 eV above the valence-band top its energy is below zero, so it would form until it had pushed the Fermi level back.", "This Y has its usual valence at a charge of +1, so at −1 and −3 the last electrons may be trapped on the host's atoms beside it. Only the nearest neighbours are listed, so longer bonds may be left out. Where Y has a partly filled d shell, its levels are less sure, since r²SCAN misplaces such a shell. HSE06 often makes so wide a gap too narrow, by a few tenths of an eV or, in the widest, by over 2 eV, so levels may lie further from one edge or both than is given, and one just inside the true gap may be missed. The edges' error also passes into the formation energies of charged states, and of those with a shallow or localised carrier."], "on_the_method": {"known_error": "Twenty donors' levels were 0.15 eV from measured ones on average, but the seven deeper than 0.1 eV were 0.4 off and the worst 1.4; formation energies were 0.5 eV off for Schottky and Frenkel pairs, nearly all in halides, and a like calculation of neutral oxygen vacancies was 0.8 eV off."}}, "run_times": {"this_property": ["Our DFT code, r²SCAN single point (24 atoms, 30 k-points): 14 s on 4 vCPUs (AMD EPYC).", "Our DFT code, HSE06 single point with band energies (24 atoms, 18 k-points, bands at 1 k-point): 42 s on 16 vCPUs (AMD EPYC).", "Our DFT code, r²SCAN single point with band energies (24 atoms, 75 k-points, bands at 4 k-points): 4 s on 16 vCPUs (AMD EPYC).", "Our DFT code, r²SCAN DFPT Γ-point phonons, permittivity and Born charges with their ground state (24 atoms, 30 k-points, further k-points of its own for the field's response): 35 s on 16 vCPUs (AMD EPYC).", "pydefect, finite-size charge corrections, 28 runs: 2 to 3 s each on 4 vCPUs, summing to 59 s.", "Its runs, timed or not, include those on the perfect crystal, and any on an element, but not those behind its hull of competing phases."]}}